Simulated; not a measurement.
{"property": "XPS core-level shifts at a defect", "host": "monoclinic ZrO₂", "formula": "ZrO2", "space_group": "P2_1/c", "defect": "Ge on a site of Zr next to Hf on a site of Zr", "symbol": "Ge_Zr–Hf_Zr(0)", "charge": 0, "series": ["Core-level shifts of Ge in monoclinic ZrO₂", "Core-level shifts of Hf in monoclinic ZrO₂", "Core-level shifts of the host's atoms around a guest on a site of Zr next to Hf on a site of Zr in monoclinic ZrO₂"], "method": "Every value is calculated by DFT, and not measured, in the plane-wave PAW program VASP 6.6.1. The cell has 144 sites, on a lattice from r²SCAN in our DFT code, with one mean-value k-point, a cutoff of 410 eV, a finer grid for the density than usual and the PAW files Ge_d_GW, Hf_sv_GW, O and Zr_sv. The start is the lowest state of this charge in an earlier search of many sites, shapes and spins, in r²SCAN and HSE06. Its relaxation is in the meta-GGA r²SCAN, as a closed shell. That state's bonds, charges and core levels are used to choose at most three atoms, within 5.5 Å of the defect. On that structure, r²SCAN, the screened hybrid HSE06 and the GGA PBEsol give each one's binding energy as the difference of two total energies (ΔSCF), without and with a whole core hole. Its electron leaves the cell, the valence electrons relax, and the atoms and the other core electrons are held. The hole has no spin, and there is no spin–orbit coupling. Such an energy holds a constant of the PAW file, so only its shift is given, from a reference in the same supercell. Our own code aligns each cell with the perfect one by its far atoms' core levels, and takes out the potential of a charged defect's images, as Kumagai and Oba's point charges (Phys. Rev. B 89, 195205) in the crystal's calculated static permittivity. Bader charges are from critic2, with the smooth valence density summed in the whole density's basins, so they can differ from all-electron ones. The warm-ups start from neutral atoms' density, which in a charged cell draws a harmless warning from VASP's mixer (BRMIX).", "definitions": "A positive shift is to a higher binding energy. It's that between two peaks of one sample, with one Fermi level, in the limit of few defects. A defect that moves the Fermi level also moves all the peaks together, which isn't counted. A charged defect's own potential is counted, with no screening by free carriers or by a nearby defect of the other sign. The initial-state part is from the Kohn–Sham core level in the ground state, and the screening part is the rest, which is negative where the electrons screen the hole better than at the reference. The final state is the one that an SCF with a closed shell reached, and there are no satellites, widths or intensities. Few atoms lie beside a dilute defect, so a shift doesn't show that its peak could be seen. A small v is a vacancy.", "lab_check": "This method missed its lab check, whose mark was a mean miss of 25%. On 36 shifts of a host's atom with one or two known bonds changed, r²SCAN's mean miss was 0.63 eV, or 56% of the measured shifts' mean size (59% in HSE06 and 52% in PBEsol). Of the 34 that were measured at 0.3 eV or more, it gave 33 the right sign and 1 almost no shift, but it gave the smaller shift of Si–H in silicon the wrong sign. All are lines of O, C, Si, Ge or As, so no metal's line was checked, and none was measured at a lone defect in a bulk crystal. They are of the same bond at a surface, at an interface or in a film, where its strain, screening and charge differ. Our shift was too large in 13 of the 14 where our defect was charged (mostly O–H), and too small in 15 of the 22 where it was neutral. On 6 shifts between two forms of a guest, mostly in heavily doped or implanted samples, r²SCAN's mean miss was 2.55 eV (89%), with every sign right. Most of that miss is from two shifts in SiO₂ between forms of opposite charge, which it made about 2.5 times too large.", "known_error": "In our tests in r²SCAN, a cell about twice as large moved 35 shifts at 16 charged defects by a mean 0.02 eV (1.5% of their mean size) and at most 0.08, and 12 shifts at 6 neutral ones by a mean 0.04 eV (6%) and at most 0.15, at a deep defect in silicon. A cutoff of 600 eV with harder PAW files for the light elements moved 20 shifts by a mean 0.01 eV (0.7%). Like atoms' core levels in the perfect cells differ by up to 0.04 eV, and mostly by under 0.01, so a shift of under 0.1 eV means little. Searching 61 defects again, with three times the random moves, found a lower state at 7 of their 183 stable charges (4%).", "notes": ["In our tests on a few gas molecules, this PAW file for Hf, with its frozen core, made Hf 4f shifts from the HfO₂ molecule's line about 0.3 eV (19%) larger than all-electron ΔSCF's in PySCF."], "lines": [{"line": "Ge 2p", "atom": "Ge1", "which": "the defect's own Ge", "neighbours_in_r²SCAN": "6 O at 1.86 to 2.19 Å", "Bader_charge_in_r²SCAN_e": 2.47, "against": "the line of Ge_Zr(0) in the same crystal", "shift_eV": {"r²SCAN": 0.01, "HSE06": 0.01, "PBEsol": 0.01}, "agreement_between_methods": "The three methods agree that it's within 0.1 eV of zero. They span 0.00 eV.", "parts_in_r²SCAN_eV": {"initial_state": 0.01, "screening": 0.0}, "alignment_and_images_included_in_r²SCAN_eV": 0.0, "reference_sites_in_r²SCAN": [{"neighbours": "6 O at 1.86 to 2.18 Å", "Bader_charge_e": 2.47}]}, {"line": "Hf 4f", "atom": "Hf2", "which": "the defect's own Hf", "neighbours_in_r²SCAN": "7 O at 2.04 to 2.24 Å", "Bader_charge_in_r²SCAN_e": 2.65, "against": "the line of Hf_Zr(0) in the same crystal", "shift_eV": {"r²SCAN": -0.04, "HSE06": -0.04, "PBEsol": -0.04}, "agreement_between_methods": "The three methods agree that it's within 0.1 eV of zero. They span 0.00 eV.", "parts_in_r²SCAN_eV": {"initial_state": -0.04, "screening": 0.0}, "alignment_and_images_included_in_r²SCAN_eV": -0.1, "reference_sites_in_r²SCAN": [{"neighbours": "7 O at 2.04 to 2.25 Å", "Bader_charge_e": 2.66}]}, {"line": "O 1s", "atom": "O3", "which": "the O whose bonds the defect changes most, or one of several such, which is on or near a site of its own, 1.9 Å from the nearest part of the defect", "neighbours_in_r²SCAN": "1 Ge at 1.86 Å, 1 Zr at 2.08 Å and 1 Hf at 2.17 Å", "Bader_charge_in_r²SCAN_e": -1.3, "against": "the line of O on the same kind of site in the perfect crystal", "shift_eV": {"r²SCAN": 0.31, "HSE06": 0.31, "PBEsol": 0.3}, "shift_from_the_mean_line_of_all_its_sites_eV": {"r²SCAN": 0.09, "HSE06": 0.06, "PBEsol": 0.07}, "agreement_between_methods": "The three methods agree on the sign. They span 0.01 eV, or 3% of their mean size.", "parts_in_r²SCAN_eV": {"initial_state": 0.23, "screening": 0.08}, "alignment_and_images_included_in_r²SCAN_eV": -0.1, "reference_sites_in_r²SCAN": [{"share": 0.5, "neighbours": "4 Zr at 2.15 to 2.27 Å", "Bader_charge_e": -1.36, "shift_from_the_mean_eV": 0.22}, {"is_this_atom's": true, "share": 0.5, "neighbours": "3 Zr at 2.05 to 2.16 Å", "Bader_charge_e": -1.3, "shift_from_the_mean_eV": -0.22}]}], "structure_in_r²SCAN": {"shape": "One Ge lies on a 7-fold site of Zr, with 6 O at 1.86 to 2.19 Å. One Hf lies on a 7-fold site of Zr, with 7 O at 2.04 to 2.24 Å. Those two atoms are 3.17 Å apart.", "largest_force_eV_per_Å": 0.03, "triplet_above_the_closed_shell_at_this_structure_and_k_point_eV": 4.1, "nearest_and_most_shifted_atoms": {"columns": "atom, x, y and z (Å from the defect's middle), Bader charge (e), and initial-state shift (eV; Ge 2p, Hf 4f, O 1s and Zr 3d) from its own site in the perfect crystal, or for one of the defect's own atoms from its reference", "rows": ["Ge1 1.189 -0.194 1.028 +2.47 +0.01", "Hf2 -1.188 0.194 -1.027 +2.65 -0.04", "O3 -0.341 0.850 0.863 -1.30 +0.23", "O4 0.285 -1.605 1.901 -1.32 +0.22", "O5 0.546 -0.874 -0.673 -1.30 +0.16", "O6 1.963 0.911 2.432 -1.32 +0.21", "O7 2.726 -1.255 0.384 -1.33 +0.13", "O8 0.026 1.664 -1.760 -1.30 -0.08", "O9 -2.691 1.302 -0.020 -1.36 +0.10", "O10 -1.810 -1.306 -2.398 -1.36 +0.03", "O11 2.363 1.296 -0.057 -1.33 -0.02", "O12 -2.309 1.224 -2.644 -1.36 +0.00", "O13 -2.227 -1.349 0.212 -1.36 +0.04", "O14 2.650 -1.544 3.082 -1.30 -0.65", "Zr15 1.721 -2.418 -1.386 +2.67 +0.06", "Zr16 -0.735 2.354 -3.645 +2.67 -0.02", "Zr17 0.939 -2.397 3.848 +2.66 -0.20", "Zr18 3.129 0.102 4.222 +2.67 -0.18", "Zr19 -1.511 -2.815 1.606 +2.67 +0.27"]}, "references": {"Ge_Zr(0)": "One Ge lies on a 7-fold site of Zr, with 6 O at 1.86 to 2.18 Å.", "Hf_Zr(0)": "One Hf lies on a 7-fold site of Zr, with 7 O at 2.04 to 2.25 Å."}, "primitive_cell_Å": ["5.1534 0.0000 -0.0098", "0.0000 5.2249 0.0000", "-0.8617 0.0000 5.2606"], "supercell_matrix": [[-1, -2, -1], [1, -2, 1], [-2, 1, 1]], "nearest_image_Å": 12.5}, "run_times": ["r²SCAN relaxation in VASP, with core levels and a triplet's single point, 3 runs (144 atoms): 1,260 to 1,751 s each on 16 vCPUs (AMD EPYC).", "r²SCAN relaxation of the perfect cell in VASP, with core levels (144 atoms): 244 s on 16 vCPUs (Intel Xeon).", "r²SCAN single point in VASP, and its Bader charges in critic2, 4 runs (144 atoms): 326 to 491 s each on 16 vCPUs (AMD EPYC, Intel Xeon).", "r²SCAN single points without a core hole and with each, in VASP, from a semilocal warm-up, 4 runs (144 atoms): 432 to 835 s each on 16 vCPUs (Intel Xeon).", "HSE06 single point without a core hole, in VASP, from a semilocal warm-up, 4 runs (144 atoms): 681 to 1,280 s each on 16 vCPUs (AMD EPYC, Intel Xeon).", "HSE06 single point with a core hole, in VASP, from a semilocal warm-up, 7 runs (144 atoms): 873 to 1,644 s each on 16 vCPUs (AMD EPYC, Intel Xeon).", "PBEsol single points without a core hole and with each, in VASP, from a semilocal warm-up, 4 runs (144 atoms): 310 to 597 s each on 16 vCPUs (AMD EPYC).", "PBEsol single point without a core hole, in VASP, from a semilocal warm-up (144 atoms): 203 s on 16 vCPUs (AMD EPYC)."]}